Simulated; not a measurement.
{"formula": "Sr3CaCu2O6", "space_group": "Cm", "property": "phonon spectrum", "method": {"name": "harmonic phonons by finite displacements in r²SCAN", "program": "The DFT code for the forces and phonopy 4.13 for the interpolation, with our own scripts for the force constants and sums", "known_error": "In our tests of r²SCAN on magnetic insulators, mostly with a U, the highest optical frequency at Γ, without any longitudinal shift, was typically 1% from the measured one and at worst 35% (17 crystals), and the entropy, which lacks the spins' part, up to 22% too low (4)."}, "notes": ["The force constants are from frozen waves at 8 distinct wavevectors, on a superlattice that is at least 7 Å across.", "Its magnetic state has less symmetry than its space group, as has any distortion that comes with it, which can split modes, and where it makes two kinds of one named point, the softer is listed.", "The LO–TO splitting is from Born charges and ε∞ found by perturbation theory with PBEsol+U, on the crystal as relaxed in PBEsol+U, with a U of 7 eV on Cu, so the longitudinal modes and the highest frequency are less sure than the rest.", "The optical frequencies at Γ are without the shift of the longitudinal modes.", "On a superlattice under 10 Å across the displacements may be off by 5% or more, since it has few of the long waves on which they rest.", "The sums over the modes are given whether or not the crystal survives to each temperature, and leave out anharmonicity, thermal expansion and the spins' part.", "An instability between the calculated wavevectors could be missed, as could a weak one to a uniform strain.", "The Debye temperature is that of a Debye spectrum with the same mean frequency, and can lie far from the usual one, which rests on the sound waves.", "The dispersion's lines are in the reciprocal axes of the conventional cell, and run from Γ up to the wave that doubles the primitive cell. A point with * is interpolated, which is least sure for the lowest branches, and can make a real mode imaginary. At ζ = 0 the longitudinal modes have their shift for that direction. On a superlattice under 10 Å across, a low mode with * can be off by half or more, as one was in our test of HfVGe. The moments make some equivalent directions unlike. Each line is only one of those, and its indices don't say which.", "Wavevectors q are in the reciprocal axes of the conventional cell.", "The remaining notes are on the crystal's structure and ground state.", "r²SCAN can choose the wrong magnetic order, or give one to a crystal that really has none."], "caution": "The crystal's structure or ground state is in some doubt; see the notes after the results.", "structure": {"cell": {"a": 12.984, "b": 3.881, "c": 6.897, "beta": 105.38}, "sites": [["Sr", "2a", 0, 0, 0], ["Sr", "2a", 0.002, 0, 0.4969], ["Sr", "2a", 0.2964, 0, 0.6463], ["Ca", "2a", 0.2959, 0, 0.1459], ["Cu", "2a", 0.649, 0, 0.3141], ["Cu", "2a", 0.6499, 0, 0.8316], ["O", "2a", 0.1521, 0, 0.3156], ["O", "2a", 0.1526, 0, 0.8334], ["O", "2a", 0.4906, 0, 0.2435], ["O", "2a", 0.4941, 0, 0.7446], ["O", "2a", 0.8041, 0, 0.3887], ["O", "2a", 0.804, 0, 0.9119]], "relaxed_in": "r²SCAN", "starting_structure": "a calculated one from the Materials Project"}, "values": {"has_imaginary_modes": false, "highest_frequency_cm-1": 593, "optical_frequencies_at_gamma_cm-1": [115, 116, 121, 125, 143, 149, 149, 152, 160, 176, 177, 188, 215, 224, 231, 244, 257, 299, 306, 311, 325, 339, 347, 363, 379, 389, 407, 430, 470, 497, 515, 557, 561], "highest_longitudinal_frequency_at_gamma_cm-1": 593, "frequencies_at_zone_boundary_cm-1": {"q = (1, 0, 0)": [69, 88, 89, 98, 116, 120, 131, 145, 145, 148, 154, 163, 168, 182, 185, 188, 221, 238, 244, 257, 300, 302, 304, 325, 345, 347, 363, 381, 390, 423, 443, 500, 529, 557, 562, 569], "q = (0, 0, 1/2)": [69, 74, 78, 81, 118, 122, 123, 143, 149, 161, 162, 171, 179, 187, 212, 212, 231, 239, 259, 269, 291, 304, 316, 321, 349, 353, 372, 396, 402, 424, 444, 480, 499, 520, 557, 561], "q = (1, 0, 1/2)": [89, 98, 98, 104, 111, 127, 133, 134, 155, 162, 162, 172, 178, 188, 192, 200, 230, 233, 258, 271, 291, 311, 313, 316, 346, 351, 355, 356, 407, 413, 458, 501, 521, 542, 558, 561], "q = (1/2, 1/2, 0)": [96, 120, 123, 126, 142, 146, 149, 150, 166, 172, 186, 193, 195, 214, 216, 222, 234, 242, 244, 256, 272, 280, 288, 300, 312, 316, 358, 365, 388, 409, 415, 458, 477, 498, 518, 534], "q = (1/2, 1/2, 1/2)": [122, 131, 133, 136, 143, 150, 151, 158, 164, 168, 171, 184, 191, 210, 222, 230, 234, 240, 246, 270, 273, 282, 288, 296, 302, 308, 349, 376, 400, 402, 441, 444, 466, 494, 520, 530]}, "dispersion_cm-1": {"(ζ, 0, 0)": {"ζ = 0": [0, 0, 0, 115, 116, 121, 125, 143, 149, 149, 152, 161, 176, 177, 188, 222, 230, 234, 256, 260, 299, 306, 311, 325, 339, 348, 363, 382, 391, 426, 444, 492, 500, 557, 561, 578], "ζ = 1/2*": [39, 52, 86, 112, 113, 121, 121, 138, 145, 146, 150, 159, 179, 179, 188, 213, 225, 236, 249, 261, 300, 305, 306, 325, 342, 342, 363, 385, 388, 424, 446, 498, 510, 557, 561, 575], "ζ = 1": [69, 88, 89, 98, 116, 120, 131, 145, 145, 148, 154, 163, 168, 182, 185, 188, 221, 238, 244, 257, 300, 302, 304, 325, 345, 347, 363, 381, 390, 423, 443, 500, 529, 557, 562, 569]}, "(0, ζ, 0)": {"ζ = 0": [0, 0, 0, 115, 116, 121, 125, 143, 149, 149, 152, 160, 177, 188, 198, 215, 224, 231, 244, 257, 299, 306, 314, 326, 347, 363, 379, 382, 389, 407, 430, 470, 497, 515, 558, 593], "ζ = 1/2*": [96, 120, 122, 127, 145, 146, 148, 151, 164, 171, 185, 192, 195, 214, 217, 220, 233, 239, 248, 257, 274, 280, 287, 294, 317, 321, 349, 365, 382, 415, 436, 443, 467, 506, 517, 534], "ζ = 1": [69, 88, 89, 98, 116, 120, 131, 145, 145, 148, 154, 163, 168, 182, 185, 188, 221, 238, 244, 257, 300, 302, 304, 325, 345, 347, 363, 381, 390, 423, 443, 500, 529, 557, 562, 569]}, "(0, 0, ζ)": {"ζ = 0": [0, 0, 0, 115, 116, 121, 125, 143, 149, 150, 155, 176, 177, 187, 190, 216, 224, 240, 244, 259, 300, 311, 325, 339, 346, 363, 373, 386, 395, 428, 444, 480, 497, 520, 557, 561], "ζ = 1/4*": [39, 41, 69, 102, 106, 121, 136, 141, 144, 155, 161, 174, 180, 185, 205, 217, 224, 240, 250, 260, 291, 313, 324, 332, 342, 360, 372, 395, 396, 426, 444, 480, 498, 520, 557, 561], "ζ = 1/2": [69, 74, 78, 81, 118, 122, 123, 143, 149, 161, 162, 171, 179, 187, 212, 212, 231, 239, 259, 269, 291, 304, 316, 321, 349, 353, 372, 396, 402, 424, 444, 480, 499, 520, 557, 561]}}, "density_of_states": {"bin_width_cm-1": 40, "percent_of_modes": [0, 2, 7, 16, 13, 11, 9, 10, 5, 6, 7, 4, 4, 4, 2]}, "mean_frequency_cm-1": 272, "mean_frequency_by_element_cm-1": {"Sr": 155, "Ca": 202, "Cu": 224, "O": 358}, "debye_temperature_of_the_mean_frequency_K": 522, "widest_gap_cm-1": 0, "zero_point_energy_meV_per_atom": 50.6, "vibrational_free_energy_meV_per_atom": {"50 K": 50, "100 K": 49, "200 K": 38, "298 K": 18, "600 K": -83, "1000 K": -274}, "vibrational_entropy_J_per_K_mol_atoms": {"50 K": 1.2, "100 K": 5.7, "200 K": 15.5, "298 K": 23.4, "600 K": 39.4, "1000 K": 51.8}, "isochoric_heat_capacity_J_per_K_mol_atoms": {"50 K": 3.3, "100 K": 10.1, "200 K": 18.1, "298 K": 21.2, "600 K": 23.9, "1000 K": 24.6}, "isochoric_specific_heat_at_298_K_J_per_g_K": 0.484, "mean_on_site_force_constant_N_per_m": {"Sr": 138, "Ca": 105, "Cu": 234, "O": 134}, "rms_displacement_along_one_axis_at_298_K_Å": {"Sr": 0.072, "Ca": 0.082, "Cu": 0.069, "O": 0.084}, "rms_displacement_along_one_axis_at_0_K_Å": {"Sr": 0.037, "Ca": 0.048, "Cu": 0.039, "O": 0.059}, "rms_displacement_by_axis_at_298_K_Å": {"Sr": {"a": 0.068, "b": 0.075, "c": 0.073}, "Ca": {"a": 0.075, "b": 0.09, "c": 0.081}, "Cu": {"a": 0.064, "b": 0.061, "c": 0.082}, "O": {"a": 0.076, "b": 0.079, "c": 0.097}}}, "ground_state": {"method": "r²SCAN", "program": "dft", "energy_above_hull_meV_per_atom": 11, "magnetic_order": "antiferromagnetic"}, "notes_on_the_results": {"notes": ["The zone's boundary is listed only where a wave doubles the cell. The softest mode there has 52% of its kinetic energy on Sr, 29% on Cu and 16% on O, and moves the atoms mostly along c.", "The spectrum has no gap wider than 6 cm⁻¹.", "The forces are those of its calculated antiferromagnetic order at 0 K.", "The remaining notes are on the crystal's structure and ground state.", "Without a U, the gap in r²SCAN of a compound with moments on an open d shell can be several times too narrow."]}, "run_times": {"this_property": ["r²SCAN single point, 325 runs (spin-polarised): from 11 s (24 atoms, 64 k-points) to 60 s (48 atoms, 32 k-points) on 16 vCPUs, summing to 3.1 h.", "PBEsol+U single point, 3 runs (24 atoms, spin-polarised): from 14 s (36 k-points) to 50 s (120 k-points) on 16 vCPUs (AMD EPYC), summing to 80 s.", "PBEsol+U single point, 2 runs (24 atoms, 18 k-points, spin-polarised, light settings): 12 to 17 s each on 4 vCPUs (AMD EPYC).", "PBEsol+U search for the lowest filling of the orbitals, 2 runs (24 atoms, 12 k-points, spin-polarised, light settings): 17 to 23 s each on 4 vCPUs (AMD EPYC).", "PBEsol+U relaxation (24 atoms, 36 k-points, spin-polarised, 5 steps): 28 s on 16 vCPUs (AMD EPYC).", "PBEsol+U single point with band energies, 3 runs (24 atoms, 120 k-points, spin-polarised): from 43 s (bands at 30 k-points) to 90 s (bands at 141 k-points) on 16 vCPUs (AMD EPYC), summing to 3.4 min.", "PBEsol+U DFPT permittivity and Born charges with their ground state (24 atoms, 80 k-points, further k-points of its own for the field's response, spin-polarised): 3.0 min on 16 vCPUs (AMD EPYC).", "phonopy, phonon spectrum and thermal properties from given force constants (12 atoms): 6 s on 4 vCPUs (AMD EPYC).", "phonopy, phonon density of states from given force constants (12 atoms): 4 s on 4 vCPUs (AMD EPYC).", "phonopy, phonon dispersion from given force constants (12 atoms): 2 s on 4 vCPUs (AMD EPYC).", "Together these used 52 vCPU-hours."]}}